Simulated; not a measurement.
{"step": "Ta(HBr)(NH)Br* → Ta(NH)Br* + HBr*", "face": "ε-TaN(10-11)", "about": "Part of a network of reactions for the thermal atomic layer deposition of TaN on itself. The slab was cut from the crystal at rev-vdW-DF2's lattice (a = 5.210, c = 2.913 Å), and is 9.2 Å thick, with its lowest 58% of atoms held and N outermost. In rev-vdW-DF2 it had the lowest surface energy of 12 endings with the film's own formula, of 4 low-index faces that aren't polar, each in its smallest cell. In rev-vdW-DF2's tests of this slab with Cl, CO and an adatom, a finer k-mesh than the energies' moved an energy of adsorption by up to 0.02 eV (0.7%), a wider cell (where the site was the same) by 0.006 eV (0.3%), and more held layers by 0.03 eV (1.1%), where the percentages are of those energies' mean size. Vibrations are taken on a rigid slab, so by the reduced mass the stretch of a bond to one of its N, other than H's, can be a quarter or more too low. The film is taken to be this form of the crystal, though it may grow in another, or be amorphous.", "method": "Plane-wave PAW DFT in our DFT code. rev-vdW-DF2 made the structures and vibrations, from starts that learned potentials proposed, and r²SCAN+rVV10, optB88-vdW and RPBE are single points on those structures. optB88-vdW is close kin to rev-vdW-DF2, so their agreement shows little, and RPBE has no dispersion, so it binds large fragments too weakly. A star marks what is adsorbed. Each fragment is alone in its cell on a clean face, where a film that grows is crowded and rough. Energies are electronic, with no zero-point energy unless they say so. The slab is Ta48N48, with its lowest 56 atoms held, in a cell of 1.12 nm² by 27.5 Å, with a dipole correction. Its k-mesh is 2×2 shifted for structures and 3×3 shifted for energies, which are extrapolated from a Gaussian smearing of 0.2 eV. Each energy had a search for lower electronic states. rev-vdW-DF2's also tested for a magnet, and the other methods have spin only where it found one. Wavenumbers are with the slab held still, so by the reduced mass the stretch of a bond to one of its atoms is too low, by up to about half where that atom is much the lighter. Reactants and products are each at their lowest found, and apart, from runs that aren't among those timed here. Atoms count as bonded within 1.22 times the sum of their covalent radii plus 0.1 Å, and hollows of different stacking aren't told apart.", "search": "The learned potential PET-MAD began 18 scans and 40 guesses with the bonds half made, and refined the lowest, which it also tried at 24 other places. Another learned potential climbed from 32 copies of the lowest tops. DFT tried 2 of the lowest paths, and a lower one may exist. Moves between sites and conformers are taken to be faster than the step. One calculator jumped between all these structures, which is the likely cause of any warning on its trajectory's energy.", "known_errors": ["Against 15 barriers of small molecules on Ru, Rh, Ir and NiAl, derived from measurements (three are those of functionals that match molecular beams, one of them RPBE), the mean absolute error was 0.41 eV (46% of the mean size) in rev-vdW-DF2, 0.50 (55%) in r²SCAN+rVV10, 0.35 (39%) in optB88-vdW and 0.16 (18%) in RPBE. On average rev-vdW-DF2 put the 7 from the gas 0.56 eV (77%) too low, the 5 splittings on the surface 0.29 eV (31%) too low and the 3 recombinations 0.28 eV (22%) too high. In rev-vdW-DF2, 29 differences between them of over 0.2 eV (0.87 on average) were 58% off, and 86% had the right sign. So rev-vdW-DF2 missed our pass mark (0.2 eV and 25%, with differences under 50% off and 85% right in sign). RPBE met it. Trends between faces are barely tested. No measured case had a halogen, a precursor or a large ligand, or was on Mo or a silicide.", "In all 26 whole reactions that were checked against tabulated enthalpies (of metal halides, carbonyls and RuO₄), all four methods put the way from the gaseous precursor to the film too far uphill, by a mean 1.6 to 1.9 eV a molecule (47% to 57% of the mean size). Their spread doesn't show this error, and how it's shared among the steps is unknown.", "A random 162 steps were searched again on PET-MAD alone, about three times as hard and from another seed. In rev-vdW-DF2 its top was over 0.1 eV lower (about 14% of a typical barrier) in 24, and that much higher in 11. Only 10 of the lower ones were converged saddles that lead to the products, and those were at most 0.5 eV lower.", "As a test of the program alone, VASP made r²SCAN+rVV10 single points on the same structures for 1099 steps of smaller fragments without spin. Its barriers differed from our DFT code's by a mean 0.004 eV (0.6% of their mean size), and by at most 0.03."], "outcome": "The top is a saddle that was converged on DFT's forces, with a negative curvature along its mode. DFT relaxations from its two sides gave the structures before and after it. Those could stop at 0.05 eV/Å, so either may be a shelf and no true minimum. The saddle's mode hardly changes the reacting Ta–Br distance, so it's mainly another motion, such as a turn, a slide or an approach to the slab.", "top_above_the_reactants_eV": {"rev-vdW-DF2": 0.41, "r²SCAN+rVV10": 0.52, "optB88-vdW": 0.47, "RPBE": 0.58, "range": "0.17 eV, 34% of their mean size (0.11 eV without RPBE)"}, "reaction_energy_eV": {"rev-vdW-DF2": -0.41, "r²SCAN+rVV10": -0.43, "optB88-vdW": -0.42, "RPBE": -0.49, "range": "0.08 eV, 18% of their mean size (0.02 eV without RPBE)", "signs": "agree"}, "rates": {"about": "By transition-state theory, at kT/h over the highest in free energy of the top and the two sides, with no tunnelling, diffusion or count of equivalent paths. Where two fragments meet, a constant is per site, and is to be multiplied by both coverages. The adsorbate's atoms vibrate harmonically on a rigid slab, with imaginary modes and those under 50 cm⁻¹ raised to that, which understates the entropy of what is loosely bound.", "°C": [200, 300, 400], "forward": {"rev-vdW-DF2_zero_point_change_to_the_top_eV": -0.01, "rev-vdW-DF2_prefactor_over_the_top_at_300_°C_per_s": "2.8e+12", "log10_rate_constant_per_s": {"rev-vdW-DF2": [8.1, 8.9, 9.4], "r²SCAN+rVV10": [7.0, 7.9, 8.6], "optB88-vdW": [7.5, 8.4, 9.0], "RPBE": [6.3, 7.4, 8.1], "range": [1.8, 1.5, 1.3], "range_without_RPBE": [1.1, 1.0, 0.8]}}, "backward": {"rev-vdW-DF2_zero_point_change_to_the_top_eV": -0.02, "rev-vdW-DF2_prefactor_over_the_top_at_300_°C_per_s": "3.2e+12", "log10_rate_constant_per_s": {"rev-vdW-DF2": [3.9, 5.5, 6.5], "r²SCAN+rVV10": [2.6, 4.3, 5.6], "optB88-vdW": [3.2, 4.9, 6.0], "RPBE": [1.3, 3.3, 4.7], "range": [2.6, 2.2, 1.8], "range_without_RPBE": [1.3, 1.2, 0.9]}}}, "in_rev-vdW-DF2": {"apart": {"Ta(HBr)(NH)Br*": "Ta to 1 N and 4 Ta; Br to 1 Ta; N to 2 Ta", "Ta(NH)Br*": "Ta to 1 N and 4 Ta; N to 2 Ta", "HBr*": "Br to 1 Ta"}, "along_the_path": {"before": {"eV_against_the_top_on_the_structures_mesh": -0.18, "parting_Ta1–Br2_Å": 2.77, "bonded": "Ta to 2 N and 4 Ta; Br to 1 Ta; N to 2 Ta"}, "top": {"eV_against_the_top_on_the_structures_mesh": 0.0, "parting_Ta1–Br2_Å": 3.55, "bonded": "Ta to 2 N and 4 Ta; Br to 1 Ta; N to 2 Ta"}, "after": {"eV_against_the_top_on_the_structures_mesh": -2.11, "parting_Ta1–Br2_Å": 3.6, "bonded": "Ta to 2 N and 4 Ta; Br to 2 Ta; H to 2 Ta; N to 2 Ta"}}, "at_the_top": {"bonds_to_the_slab_Å": {"Ta1–N(s)": [2.0, 2.14], "Ta1–Ta(s)": [2.82, 2.94, 3.2, 3.43], "Br2–Ta(s)": [2.79], "N5–Ta(s)": [2.18, 2.18]}, "own_bonds_Å": {"Br2–H3": 1.49, "Ta1–Br4": 2.48, "Ta1–N5": 2.13, "N5–H6": 1.04}, "bader_charge_e": -0.13, "bader_charges_e": {"Ta1": 1.6, "Br2": -0.18, "H3": 0.1, "Br4": -0.58, "N5": -1.41, "H6": 0.33}, "work_function_eV": {"clean": 4.28, "with_it": 4.28}, "d_band_centre_of_the_bonded_atoms_when_clean_eV": 0.92, "largest_move_of_a_slab_atom_Å": 0.2, "wavenumbers_cm-1": "67i 27 39 50 89 112 138 153 159 257 298 440 466 528 558 873 1969 3223", "structure_Å": "Ta1 0.00 0.00 1.07; Br2 3.17 -1.42 1.80; H3 4.22 -0.60 2.48; Br4 0.03 0.05 3.55; N5 -1.73 1.16 0.61; H6 -2.45 0.76 1.24; Ta(s) -1.54 0.12 -1.29; Ta(s) 0.48 -2.50 -0.87; Ta(s) 0.47 2.77 -0.88; N(s) 0.47 0.73 -0.89; Ta(s) 2.53 0.12 -0.43; N(s) -1.03 -1.47 0.18; Ta(s) -2.69 2.77 -0.50"}}, "notes": ["Past the top further bonds part, to give Ta(NH)Br* + Br* + H*, so the path doesn't end at the equation's products, and any backward rate follows only from detailed balance."], "run_times": ["a search for a fragment's poses with the learned potential PET-MAD (102 atoms): 886 s on 16 vCPUs (AMD EPYC).", "a search for a step's saddles with the learned potential PET-MAD (102 atoms): 1,200 s on 16 vCPUs (AMD EPYC).", "rev-vdW-DF2 search for a saddle and its ends in our DFT code, with the learned potential PET-MAD choosing the steps, 2 runs (102 atoms): 878 to 5,934 s each on 16 vCPUs (AMD EPYC).", "rev-vdW-DF2 relaxation of a slab in our DFT code (96 atoms): 72 s on 16 vCPUs (AMD EPYC).", "rev-vdW-DF2 single point on a slab in our DFT code, with a search for lower electronic states, 3 runs (96 to 102 atoms): 88 to 674 s each on 16 vCPUs (AMD EPYC, Intel Xeon).", "r²SCAN+rVV10 single point on a slab in our DFT code, with a search for lower electronic states, 2 runs (96 to 102 atoms): 280 to 370 s each on 16 vCPUs (AMD EPYC).", "optB88-vdW single point on a slab in our DFT code, with a search for lower electronic states, 2 runs (96 to 102 atoms): 127 to 354 s each on 16 vCPUs (Intel Xeon).", "RPBE single point on a slab in our DFT code, with a search for lower electronic states, 2 runs (96 to 102 atoms): 103 to 168 s each on 16 vCPUs (Intel Xeon).", "searches for saddles and their ends with a learned potential, and not DFT (102 atoms): 27 s on one shared H100.", "rev-vdW-DF2 force constants of an adsorbate by finite differences in our DFT code (102 atoms): 2,106 s on 16 vCPUs (Intel Xeon)."]}